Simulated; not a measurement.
{"material": "Fm-3m Fe₃Al(110) on I4/mmm Pt₂Si(112)", "family": "joints between two conductors", "design": {"substrate": "Pt2Si", "film": "Fe3Al", "fit": 1}, "method": "One abrupt interface between two stoichiometric slabs in vacuum, at 0 K, with the film strained to the substrate. Indices are on the axes of each space group's standard setting. Each crystal was relaxed beforehand in r²SCAN+rVV10 in VASP. The learned potential PET-MAD ranked its faces and endings, and with D3 chose the arrangement, and but for magnetic metals and some other magnets set the film's thinning and inner displacements and each slab's far face, which DFT holds as they are. r²SCAN+rVV10 in our DFT code (PAW, 480 eV, dipole correction) relaxed up to 6 Å on each side of the interface, and the same atoms of each slab alone, for up to three pairs of endings. The values are those of the pair with the highest work of separation less the cost of its two cuts, which is the potential's less what the bare slabs gain in DFT.", "check_against_measurements": {"summary": "The works were compared with published values for 30 pairs. The 6 pairs of solid elements, whose values rest on estimated surface energies, were 0.27 J/m² off (root mean square), but the 24 of a metal on a carbide, nitride or boride, mostly measured as liquid drops and then raised by 28% (the median by which the solid metals' calculated surface energies exceed their liquids' measured surface tensions), were 1.3 J/m² too high on average, and their differences hardly beat predicting none (1.15 against 1.26 J/m²). The work functions of 41 faces, nearly all of elements, were 0.31 eV off, and 0.11 eV too low on average. Works between other compounds, and the distance, are unchecked. About a fifth of the library was added after this comparison: most of its magnets, ordered alloys and semimetals, every crystal of over 24 atoms, and those with Pr, Nd or a noble gas.", "properties": {"work of separation": {"bar": "missed, with an error in a change of 1.18 J/m², against a bar of 0.45 and 1.44 for predicting no change", "least_change_taken_as_resolved": "1.45 J/m²"}, "contact potential": {"bar": "missed, with an error in a change of 0.41 eV, against a bar of 0.30 and 0.82 for predicting no change", "least_change_taken_as_resolved": "0.45 eV"}}}, "warnings": ["r²SCAN often makes a magnetic metal's moments too large, as it may Fe₃Al's.", "Nothing tests how far the two crystals would react in time, or whether this interface could be grown. Other faces, endings or oxygen contents can give very different values."], "substrate": {"formula": "Pt2Si", "space_group": "I4/mmm", "lattice_lengths_A": [3.938, 3.938, 5.954], "face": "(112)", "cells_in_the_ending": 1, "outer_planes_before_relaxing": "Pt₂Si, Pt₂Si at 2.0 Å", "on_the_relaxed_bare_face": "each element's outermost atom lies at a depth of 0.0 Å for Si and 0.1 Å for Pt", "bare_work_function_eV": 5.3}, "film": {"formula": "Fe3Al", "space_group": "Fm-3m", "lattice_lengths_A": [5.755, 5.755, 5.755], "face": "(110)", "cells_in_the_ending": 1, "outer_planes_before_relaxing": "Fe₃Al, Fe₃Al at 2.0 Å", "on_the_relaxed_bare_face": "each element's outermost atom lies at a depth of 0.0 Å for Al and 0.1 Å for Fe", "note": "The lattice lengths are the unstrained crystal's, and the bare levels the strained film's.", "bare_work_function_eV": 4.87}, "fit": "1 cell of Fe₃Al(110) on 1 of Pt₂Si(112), with [1-10] along [11-1], in 22.7 Å² and 42 atoms; the film is strained by +0.2% and −3.2% in the plane and +1.7% along its normal", "values": {"work_of_separation_J_per_m2": 4.23, "shortest_distance_across_A": 2.4, "contact_potential_eV": -0.43}, "standard_errors": {}, "definitions": {"work_of_separation_J_per_m2": "The energy to part the interface into two relaxed slabs, with the film still strained.", "shortest_distance_across_A": "The shortest distance between an atom of the substrate and one of the film.", "contact_potential_eV": "The film's work function less the substrate's, on the bare faces that join."}, "search": ["the learned potential PET-MAD, with D3's dispersion, relaxed 32 placings, and has a work of separation of 4.74 J/m² for this one", "Pt₂Si ends, before relaxing and in one cell of its face, in Pt₂Si, Pt₂Si at 2.0 Å", "Fe₃Al ends, before relaxing and in one cell of its face, in Fe₃Al, Fe₃Al at 2.0 Å", "the potential has no spin, and was given Cr in place of Fe", "in the search, magnetic Fe₃Al kept its bulk's structure throughout"], "other_endings": [], "bonding": "shortest distance across 2.40 Å (Fe–Si, the film's atom first); contacts within 1.17 times their covalent radii and 0.7 Å of both atoms' shortest: Fe–Si 8.8 per nm² at 2.40 Å, Al–Pt 8.8 per nm² at 2.54 Å, Fe–Pt 26.4 per nm² at 2.66–2.85 Å", "magnetism": ["bulk Fe₃Al is ferromagnetic, with 2.6 µB on Fe and 7.3 µB for each formula unit, which came lowest from 10 collinear starts in VASP's r²SCAN before it was relaxed, by 131 meV for each magnetic atom; longer and non-collinear orders weren't tried, and the real crystal's may differ", "in our DFT code's spheres, which differ from VASP's, its magnetic atoms nearest the interface have 2.6 to 2.7 µB on Fe, against 2.7 to 2.9 µB on Fe at the bare face; inside the slab they have 2.6 µB on Fe", "with spins started as in the bulk, the joined cell has 44.5 µB, and its parts 45.0"], "moments_of_the_structures_atoms_bohr_magnetons": [0.0, 0.0, -0.0, -0.0, -0.0, -0.0, 0.0, 0.0, -0.0, 0.0, 0.0, -0.0, 0.0, 0.0, -0.0, 0.02, 0.02, -0.05, 2.8, 2.83, 2.83, -0.13, 2.62, 2.54, 2.54, -0.11, 2.61, 2.56, 2.56, -0.11, 2.61, 2.6, 2.6, -0.11, 2.67, 2.49, 2.49, -0.11, 2.71, 2.55, 2.55, -0.1], "structure": {"cell_A": [[4.076, 0.0, 0.0], [0.0, 5.569, 0.0], [0.0, 0.0, 35.84]], "symbols": "Pt Pt Si Pt Pt Si Pt Pt Si Pt Pt Si Pt Pt Si Pt Pt Si Fe Fe Fe Al Fe Fe Fe Al Fe Fe Fe Al Fe Fe Fe Al Fe Fe Fe Al Fe Fe Fe Al", "substrate_atoms": 18, "positions_from_the_learned_potential_A": [[0.38, 1.43, 6.76], [0.38, 4.14, 6.76], [2.41, 2.79, 6.64], [2.4, 4.19, 8.72], [2.4, 1.39, 8.72], [0.36, 0.0, 8.65], [0.33, 1.39, 10.71], [0.33, 4.18, 10.71], [2.37, 2.79, 10.7], [2.36, 4.18, 12.71], [2.36, 1.38, 12.71], [0.33, 0.0, 12.73], [0.32, 1.39, 14.73], [0.32, 4.18, 14.73], [2.36, 2.78, 14.69], [2.36, 4.16, 16.69], [2.36, 1.41, 16.69], [0.32, 0.0, 16.85], [0.3, 2.79, 29.2], [2.34, 1.4, 29.2], [2.34, 4.18, 29.2], [0.3, 0.0, 29.2], [2.34, 0.0, 27.13], [0.3, 4.18, 27.13], [0.3, 1.4, 27.13], [2.34, 2.79, 27.13], [0.3, 2.79, 25.06], [2.34, 1.4, 25.06], [2.34, 4.18, 25.06], [0.3, 0.0, 25.06], [2.34, 0.0, 22.99], [0.3, 4.18, 22.99], [0.3, 1.4, 22.99], [2.34, 2.79, 22.99], [0.3, 2.79, 20.92], [2.34, 1.4, 20.92], [2.34, 4.18, 20.92], [0.3, 0.0, 20.92], [2.34, 0.0, 18.85], [0.3, 4.18, 18.85], [0.3, 1.4, 18.85], [2.34, 2.79, 18.85]], "relaxed_positions_A": [[0.38, 1.43, 6.76], [0.38, 4.14, 6.76], [2.41, 2.79, 6.64], [2.4, 4.19, 8.72], [2.4, 1.39, 8.72], [0.36, 0.0, 8.65], [0.33, 1.39, 10.71], [0.33, 4.18, 10.71], [2.37, 2.79, 10.7], [2.36, 4.18, 12.71], [2.37, 1.39, 12.71], [0.33, 0.0, 12.72], [0.32, 1.4, 14.71], [0.32, 4.18, 14.71], [2.36, 2.79, 14.72], [2.35, 4.17, 16.73], [2.35, 1.4, 16.73], [0.32, 0.0, 16.76], [0.3, 2.79, 29.19], [2.34, 1.4, 29.19], [2.34, 4.18, 29.19], [0.3, 0.0, 29.19], [2.34, 0.0, 27.12], [0.3, 4.18, 27.12], [0.3, 1.4, 27.12], [2.34, 2.79, 27.12], [0.3, 2.79, 25.06], [2.34, 1.4, 25.06], [2.34, 4.18, 25.06], [0.3, 0.0, 25.06], [2.34, 0.0, 22.98], [0.3, 4.18, 22.97], [0.3, 1.4, 22.97], [2.34, 2.79, 22.98], [0.3, 2.79, 20.86], [2.34, 1.4, 20.92], [2.34, 4.17, 20.92], [0.3, 0.0, 20.89], [2.34, 0.0, 18.99], [0.31, 4.18, 18.72], [0.31, 1.39, 18.72], [2.35, 2.79, 18.86]], "largest_force_eV_per_A": 0.073}, "run_times": ["structure search with the learned potential PET-MAD and D3 (42 atoms): 122 s on 16 vCPUs (AMD EPYC).", "r²SCAN+rVV10 relaxation of a slab in our DFT code, 3 runs (18 to 42 atoms): 41 to 205 s each on 16 vCPUs (AMD EPYC, Intel Xeon).", "r²SCAN+rVV10 single point of a slab in our DFT code, 3 runs (18 to 42 atoms): 11 to 126 s each on 16 vCPUs (AMD EPYC)."]}